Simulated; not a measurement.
{"material": "amorphous Ge₂₇Sb₁₉Se₅₄", "family": "infrared chalcogenide glasses", "design": {"base": "Se", "second": "Ge", "second_percent": 27, "third": "Sb", "third_percent": 19, "fourth": null, "fourth_percent": 0}, "nominal_atomic_percent": {"Ge": 27.0, "Sb": 19.0, "Se": 54.0}, "method": "One cell of this glass, which learned potentials quenched from the melt and DFT then relaxed. One cell's values scatter about the glass's. The melts were cooled under a load, which was chosen to bring six trial glasses near their measured densities. So fast a quench leaves more disorder than a real glass has, and the composition may really crystallise or unmix. VASP then calculated the cells in r²SCAN+rVV10 at one k-point, without spin. A cell counts as relaxed if no force is over 0.15 eV/Å. A learned potential proposes how the ions follow a strain or a field, and directions in which it slides are pinned. That can leave one cell's modulus a fifth too high. The moduli are Voigt's averages, an upper bound. Neighbours are counted within 0.4 Å of the sum of their covalent radii but not across four-membered rings, and their means are over the atoms. The mean bond length averages each kind of bond's median. The formation energy is from the elements' crystals and molecules, whose runs had their own cutoff and k-meshes, with no correction. The electrons' responses are plain r²SCAN's. The spectrum is of independent electrons on a finer mesh, with the empty bands raised by HSE06's shift. Tauc's line is fitted where α is 100,000 to 400,000 per cm. The index is at 1550 nm, from that spectrum alone. The index leaves out the defects' absorption, below the Tauc gap or under 0.25 eV in r²SCAN. A nearly gapless cell's index can be a fifth from the others'.", "check_against_measurements": {"summary": "Against measurements on chalcogenide films and glasses, this method's mean error, and its root-mean-square error in a change, were: density 3% low and 4% (32 cases, and 1 with no value); Young's modulus 14% low and 20% (32 cases); index 7% high and 11% (18 cases); dielectric constant κ 4% high and 24% (8 cases, and 2 with no value); Tauc gap 22% low and 29% (27 cases). Over amorphous materials of all sorts, they were 1% high and 2% for 50 bond lengths, and 1% high and 13% for 53 coordination numbers. Between like materials the Tauc gap did no better than predicting no change. There were too few cases to judge dielectric constant κ. No formation energy or thermal conductivity was compared.", "properties": {"density": {"bar": "met", "least_change_taken_as_resolved": "10%"}, "Young's modulus": {"bar": "missed, with an error in a change of 20%, against a bar of 13% and 44% for predicting no change", "least_change_taken_as_resolved": "22%"}, "refractive index": {"bar": "missed, with an error in a change of 11%, against a bar of 3.5% and 22% for predicting no change", "least_change_taken_as_resolved": "13%"}, "mean bond length": {"bar": "missed, with an error in a change of 2.7% among films, against a bar of 2% and 22% for predicting no change", "least_change_taken_as_resolved": "4%"}, "mean coordination number": {"bar": "missed, with an error in a change of 13% (15% among films), against a bar of 10% and 69% for predicting no change", "least_change_taken_as_resolved": "17%"}}, "failed": {"Tauc gap, between like materials": "an error in a change of 29%, against a bar of 9% and 24% for predicting no change"}}, "atoms_in_the_cell": {"Ge": 26, "Sb": 18, "Se": 52}, "density_g_per_cm3": 4.986, "youngs_modulus_gpa": 22.336, "mean_coordination": 2.729, "mean_bond_length_angstrom": 2.525, "formation_energy_ev_per_atom": -0.149, "bulk_modulus_gpa": 16.881, "shear_modulus_gpa": 8.729, "failures": [], "structure_from_the_learned_potential": {"cubic_cell_side_angstrom": 14.022, "positions_angstrom": {"Ge": [[5.674, 13.912, 11.752], [2.907, 13.885, 8.081], [9.506, 4.847, 5.205], [6.164, 13.02, 14.005], [4.019, 2.176, 0.397], [13.319, 10.011, 11.194], [0.524, 2.568, 0.255], [2.99, 8.482, 6.947], [4.419, 2.043, 11.962], [4.493, 6.021, 11.33], [10.843, 7.582, 11.625], [0.904, 6.197, 8.591], [10.594, 2.009, 7.149], [10.988, 2.977, 13.535], [8.816, 5.889, 13.61], [2.453, 10.504, 3.847], [5.757, 10.698, 3.126], [7.274, 4.427, 9.622], [9.53, 11.774, 7.962], [2.647, 2.682, 10.41], [4.482, 0.571, 3.708], [1.235, 2.384, 3.809], [12.554, 13.589, 1.363], [13.236, 10.102, 2.363], [5.653, 12.083, 9.954], [0.208, 1.174, 5.927]], "Sb": [[7.066, 6.236, 1.712], [5.642, 4.927, 5.702], [6.596, 8.494, 9.032], [11.219, 5.507, 8.801], [5.545, 9.283, 6.408], [2.128, 6.201, 4.067], [8.435, 0.864, 8.285], [1.471, 8.666, 13.511], [10.193, 11.309, 3.189], [3.283, 2.503, 7.83], [11.81, 5.432, 2.004], [11.571, 8.737, 8.498], [7.579, 0.848, 1.344], [11.74, 12.99, 9.029], [13.709, 10.767, 8.617], [0.449, 1.204, 10.717], [9.45, 13.064, 11.774], [6.494, 9.137, 13.54]], "Se": [[7.598, 3.688, 4.445], [8.344, 13.074, 6.385], [12.121, 9.995, 4.431], [10.786, 7.157, 0.22], [10.063, 3.522, 1.627], [13.111, 4.009, 13.038], [9.753, 9.69, 6.87], [7.892, 8.714, 1.664], [4.118, 4.596, 3.582], [0.97, 11.708, 2.406], [7.778, 1.022, 11.667], [2.703, 6.074, 6.655], [13.88, 7.678, 11.663], [5.083, 6.958, 0.216], [11.603, 2.945, 9.093], [0.646, 2.658, 7.767], [1.935, 13.136, 10.139], [0.569, 11.024, 12.962], [1.959, 8.41, 9.104], [4.098, 12.126, 4.458], [8.287, 11.749, 13.7], [4.85, 11.167, 0.764], [10.963, 10.084, 11.647], [0.107, 8.007, 1.644], [9.586, 4.158, 12.044], [11.231, 3.23, 5.224], [6.003, 2.932, 1.48], [4.927, 12.611, 7.748], [12.694, 6.863, 6.979], [1.147, 0.58, 13.183], [3.869, 8.893, 2.951], [13.333, 1.977, 2.206], [2.267, 4.958, 10.94], [5.425, 6.082, 8.878], [10.91, 13.778, 3.178], [8.232, 7.399, 11.79], [2.387, 3.918, 0.8], [1.244, 9.547, 5.673], [9.041, 5.723, 7.394], [6.481, 2.556, 8.083], [6.631, 7.292, 5.141], [11.303, 0.641, 13.247], [11.449, 10.774, 0.947], [1.461, 13.192, 6.328], [4.832, 9.867, 10.497], [6.835, 13.702, 3.492], [3.471, 0.156, 1.464], [5.902, 3.967, 11.836], [10.221, 6.603, 3.771], [0.174, 4.554, 4.334], [11.998, 0.063, 6.604], [8.024, 11.377, 9.891]]}}, "structure_relaxed_by_dft": {"cubic_cell_side_angstrom": 13.97, "positions_angstrom": {"Ge": [[5.731, 0.026, 11.546], [2.861, 13.809, 7.938], [9.64, 4.899, 5.192], [6.079, 13.091, 13.84], [4.042, 2.296, 0.484], [13.121, 9.948, 11.179], [0.606, 2.614, 0.224], [3.073, 8.568, 6.947], [4.397, 2.061, 12.014], [4.537, 6.011, 11.208], [10.794, 7.341, 11.742], [1.099, 6.154, 8.557], [10.448, 1.874, 7.064], [11.031, 2.934, 13.468], [8.697, 5.666, 13.726], [2.571, 10.478, 3.795], [5.816, 10.486, 2.676], [7.308, 4.14, 9.547], [9.303, 11.615, 8.094], [2.654, 2.673, 10.397], [4.345, 0.612, 3.962], [1.201, 2.434, 3.865], [12.534, 13.588, 1.367], [13.186, 10.176, 2.425], [4.928, 12.009, 10.1], [0.078, 1.11, 5.886]], "Sb": [[6.739, 6.386, 1.733], [5.736, 4.94, 5.642], [6.735, 8.195, 9.049], [11.286, 5.39, 8.796], [5.649, 9.37, 6.583], [2.183, 6.189, 4.065], [8.274, 0.726, 8.184], [1.404, 8.827, 13.549], [10.102, 11.41, 3.228], [3.142, 2.471, 7.75], [11.876, 5.466, 1.941], [11.462, 8.582, 8.446], [7.511, 0.847, 1.399], [11.614, 12.845, 9.008], [13.552, 10.666, 8.597], [0.428, 1.196, 10.664], [9.309, 12.934, 11.7], [6.567, 9.124, 13.1]], "Se": [[7.724, 3.938, 4.21], [8.274, 12.836, 6.325], [12.084, 10.175, 4.504], [10.58, 7.179, 0.339], [10.079, 3.559, 1.601], [13.117, 4.023, 12.936], [9.578, 9.567, 6.915], [7.785, 8.706, 1.692], [4.156, 4.568, 3.524], [1.065, 11.697, 2.361], [7.879, 1.131, 11.69], [2.96, 6.155, 6.603], [13.859, 7.693, 11.681], [5.009, 7.062, 13.908], [11.33, 2.771, 9.107], [0.514, 2.577, 7.779], [1.934, 13.054, 10.037], [0.337, 11.104, 12.914], [2.011, 8.437, 9.083], [4.281, 12.02, 4.328], [8.235, 11.804, 13.736], [4.769, 11.119, 0.407], [10.769, 9.886, 11.549], [0.039, 8.041, 1.73], [9.642, 4.159, 12.005], [11.241, 3.152, 5.228], [6.108, 3.074, 1.341], [4.894, 12.645, 7.705], [12.729, 6.805, 6.951], [1.301, 0.629, 13.118], [3.927, 8.799, 2.857], [13.324, 2.031, 2.176], [2.217, 4.958, 10.91], [5.536, 5.811, 8.765], [10.841, 13.874, 3.156], [8.224, 7.158, 11.757], [2.389, 4.05, 0.834], [1.314, 9.454, 5.574], [9.092, 5.68, 7.392], [6.408, 2.437, 7.822], [6.645, 7.377, 5.222], [11.349, 0.615, 13.177], [11.381, 10.811, 1.009], [1.436, 13.132, 6.161], [4.997, 9.05, 10.731], [6.804, 0.142, 3.744], [3.475, 0.316, 1.623], [5.935, 3.918, 11.797], [10.536, 6.658, 3.883], [0.181, 4.595, 4.453], [11.838, 13.86, 6.536], [7.697, 11.42, 9.951]]}}, "run_times": ["melt and quench on a learned NEP in LAMMPS, and an anneal on PET-MAD-S 1.6, 6 runs (96 to 104 atoms): 1,115 to 1,565 s each on 4 vCPUs (AMD EPYC).", "r²SCAN+rVV10 relaxation in VASP, 6 runs (96 to 104 atoms): 1,011 to 1,736 s each on 16 vCPUs (AMD EPYC).", "r²SCAN response to a field in VASP, with no result: 6,461 s on 16 vCPUs (AMD EPYC).", "r²SCAN+rVV10 elastic constants in VASP, 6 runs (96 to 104 atoms): 930 to 2,660 s each on 16 vCPUs (AMD EPYC).", "HSE06 levels in VASP, 4 runs (96 to 104 atoms): 178 to 525 s each on 16 vCPUs (AMD EPYC).", "r²SCAN optical spectrum in VASP, 4 runs (96 to 104 atoms): 549 to 644 s each on 16 vCPUs (AMD EPYC).", "r²SCAN response to a field in VASP, 3 runs (96 to 104 atoms): 2,567 to 5,834 s each on 16 vCPUs (AMD EPYC).", "r²SCAN+rVV10 force constants in VASP, 3 runs (96 to 104 atoms): 473 to 909 s each on 16 vCPUs (AMD EPYC, Intel Xeon)."]}